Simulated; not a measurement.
{"formula": "Fr3Br2Cl", "space_group": "P-3m1", "property": "band gap", "method": {"name": "HSE06, without phonons or spin–orbit coupling, but for the values that name the coupling", "program": "dft"}, "notes": ["The change that spin–orbit coupling makes to the gap is from HSE06 made self-consistent with it.", "The remaining notes are on the crystal's structure and ground state.", "Nearly all the compounds of Fr from which the hull is built are copies of like elements' compounds, so a missing competing phase is likelier than usual."], "values": {"band_gap_eV": 5.12, "gap_type": "indirect", "valence_top_at": "M", "conduction_bottom_at": "Γ", "least_direct_gap_eV": 5.19, "least_direct_gap_at": "Γ", "band_gap_with_spin_orbit_eV": 4.86, "least_direct_gap_with_spin_orbit_eV": 4.97}, "structure": {"cell": {"a": 5.136, "c": 12.593}, "sites": [["Fr", "1a", 0, 0, 0], ["Fr", "2d", "1/3", "2/3", 0.3449], ["Br", "2d", "1/3", "2/3", 0.8274], ["Cl", "1b", 0, 0, 0.5]], "relaxed_in": "r²SCAN+rVV10", "starting_structure": "a guess, made by putting other elements into another crystal's structure, with its cell estimated from like compounds, by learned potentials and a fit to DFT's volumes"}, "ground_state": {"method": "r²SCAN+rVV10", "program": "dft", "energy_above_hull_meV_per_atom": 54, "band_gap_eV": 4.42, "band_gap_with_spin_orbit_eV": 4.19, "magnetic_order": "none"}, "notes_on_the_results": {"on_the_method": {"known_error": "In our tests on ten ionic halides to which it gave 4 to 6 eV, HSE06 was 1.1 to 2.6 eV narrower than the measured band gap."}}, "run_times": {"this_property": ["HSE06 single point with band energies (6 atoms, 36 k-points, bands at 3 k-points): 23 s on 16 vCPUs (Intel Xeon).", "HSE06 single point (6 atoms, 36 k-points): 12 s on 16 vCPUs (Intel Xeon).", "HSE06+SOC single point (6 atoms, 36 k-points): 25 min on 32 vCPUs (Intel Xeon).", "Together these used 14 vCPU-hours."]}}